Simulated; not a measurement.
{"series": "on bare wurtzite ZnO(10-10): MCl₃ dissociates at its bond to Cl", "what_changes": "the central atom M", "about": "These values are gathered from the members' own records, and the series may have further members that aren't given here. A pair of members is compared in the methods that have both. The methods disagree on it if two put it in opposite orders, each by more than any stated margin, and it's otherwise too close to tell if one is within that margin. Signs are counted likewise. A percentage is null where the mean size is within the margin. Agreement between methods doesn't show that they're right.", "quantities": [{"quantity": "the barrier from the lowest earlier minimum on the surface to the saddle, in eV", "methods_and_checks": ["Plane-wave PAW DFT on slabs in VASP 6.6.1, with no zero-point terms. A learned potential proposed the structures, r²SCAN+rVV10 converged them, and any other method is a single point on those. This sort of step missed our check against measurements. Against 2 measured activation energies of water's and methanol's sticking on Si(001), with zero-point terms added, r²SCAN+rVV10 was off by 0.45 eV on average (123% of their mean size), and too low in each. On the same structures the error was 0.27 eV (74%) in HSE06-D3(BJ), 0.33 eV (92%) in rev-vdW-DF2, 0.15 eV (40%) in RPBE. An apparent activation energy of sticking is only a rough measure of the saddle's energy from the gas. No precursor was checked. These checks, and any counts of repeated searches, are from calculations in our DFT code, another code. On our DFT code's structures for 81 cases, VASP's barriers and energies differed from that code's by a mean 0.016 eV in r²SCAN+rVV10 (1.4% of their mean size), by 0.009 eV or less in HSE06-D3(BJ) and RPBE (under 1%), and by 0.031 eV in rev-vdW-DF2 (3%). In the 38 quickest of 64 cases that were repeated whole, r²SCAN+rVV10's values differed by a median 0.013 eV (1%). But three of those searches ended with another path or site, and had values up to fourfold, or 1.5 eV, apart. RPBE has no dispersion term, so can put a state that dispersion binds, as it does a large adsorbed molecule, far too high. The methods' agreement is therefore also counted without it."], "members": [{"member": "Al (monomer)", "r²SCAN+rVV10": 0.26, "HSE06-D3(BJ)": 0.27, "rev-vdW-DF2": 0.27, "RPBE": 0.19}, {"member": "B", "r²SCAN+rVV10": 0.03, "HSE06-D3(BJ)": 0.07, "rev-vdW-DF2": 0.04, "RPBE": 0.02}], "agreement": {"margin": 0.03, "all methods but RPBE": {"on_each_member's_sign": {"agree": 1, "disagree": 0, "too_close_to_tell": 1}, "on_each_pair's_order": {"agree": 1, "disagree": 0}}, "all methods": {"on_each_member's_sign": {"agree": 1, "disagree": 0, "too_close_to_tell": 1}, "on_each_pair's_order": {"agree": 1, "disagree": 0}}, "HSE06-D3(BJ) against r²SCAN+rVV10": {"on_each_member's_sign": {"agree": 1, "disagree": 0, "too_close_to_tell": 1}, "on_each_pair's_order": {"agree": 1, "disagree": 0}, "mean_difference": 0.025, "mean_absolute_difference_as_percent_of_the_mean_size": 17.2, "mean_absolute_difference_in_changes_between_members_as_percent_of_their_mean_size": 13.0}, "rev-vdW-DF2 against r²SCAN+rVV10": {"on_each_member's_sign": {"agree": 1, "disagree": 0, "too_close_to_tell": 1}, "on_each_pair's_order": {"agree": 1, "disagree": 0}, "mean_difference": 0.01, "mean_absolute_difference_as_percent_of_the_mean_size": 6.9, "mean_absolute_difference_in_changes_between_members_as_percent_of_their_mean_size": 0.0}, "RPBE against r²SCAN+rVV10": {"on_each_member's_sign": {"agree": 1, "disagree": 0, "too_close_to_tell": 1}, "on_each_pair's_order": {"agree": 1, "disagree": 0}, "mean_difference": -0.04, "mean_absolute_difference_as_percent_of_the_mean_size": 27.6, "mean_absolute_difference_in_changes_between_members_as_percent_of_their_mean_size": 26.1}}}, {"quantity": "the largest rise on the whole way from the reactants to the products, any desorption included, in eV", "methods_and_checks": ["Plane-wave PAW DFT on slabs in VASP 6.6.1, with no zero-point terms. A learned potential proposed the structures, r²SCAN+rVV10 converged them, and any other method is a single point on those. This sort of step missed our check against measurements. Against 2 measured activation energies of water's and methanol's sticking on Si(001), with zero-point terms added, r²SCAN+rVV10 was off by 0.45 eV on average (123% of their mean size), and too low in each. On the same structures the error was 0.27 eV (74%) in HSE06-D3(BJ), 0.33 eV (92%) in rev-vdW-DF2, 0.15 eV (40%) in RPBE. An apparent activation energy of sticking is only a rough measure of the saddle's energy from the gas. No precursor was checked. These checks, and any counts of repeated searches, are from calculations in our DFT code, another code. On our DFT code's structures for 81 cases, VASP's barriers and energies differed from that code's by a mean 0.016 eV in r²SCAN+rVV10 (1.4% of their mean size), by 0.009 eV or less in HSE06-D3(BJ) and RPBE (under 1%), and by 0.031 eV in rev-vdW-DF2 (3%). In the 38 quickest of 64 cases that were repeated whole, r²SCAN+rVV10's values differed by a median 0.013 eV (1%). But three of those searches ended with another path or site, and had values up to fourfold, or 1.5 eV, apart. RPBE has no dispersion term, so can put a state that dispersion binds, as it does a large adsorbed molecule, far too high. The methods' agreement is therefore also counted without it."], "members": [{"member": "Al (monomer)", "r²SCAN+rVV10": 0.26, "HSE06-D3(BJ)": 0.27, "rev-vdW-DF2": 0.27, "RPBE": 0.19}, {"member": "B", "r²SCAN+rVV10": 0.03, "HSE06-D3(BJ)": 0.07, "rev-vdW-DF2": 0.04, "RPBE": 0.02}], "agreement": {"margin": 0.03, "all methods but RPBE": {"on_each_member's_sign": {"agree": 1, "disagree": 0, "too_close_to_tell": 1}, "on_each_pair's_order": {"agree": 1, "disagree": 0}}, "all methods": {"on_each_member's_sign": {"agree": 1, "disagree": 0, "too_close_to_tell": 1}, "on_each_pair's_order": {"agree": 1, "disagree": 0}}, "HSE06-D3(BJ) against r²SCAN+rVV10": {"on_each_member's_sign": {"agree": 1, "disagree": 0, "too_close_to_tell": 1}, "on_each_pair's_order": {"agree": 1, "disagree": 0}, "mean_difference": 0.025, "mean_absolute_difference_as_percent_of_the_mean_size": 17.2, "mean_absolute_difference_in_changes_between_members_as_percent_of_their_mean_size": 13.0}, "rev-vdW-DF2 against r²SCAN+rVV10": {"on_each_member's_sign": {"agree": 1, "disagree": 0, "too_close_to_tell": 1}, "on_each_pair's_order": {"agree": 1, "disagree": 0}, "mean_difference": 0.01, "mean_absolute_difference_as_percent_of_the_mean_size": 6.9, "mean_absolute_difference_in_changes_between_members_as_percent_of_their_mean_size": 0.0}, "RPBE against r²SCAN+rVV10": {"on_each_member's_sign": {"agree": 1, "disagree": 0, "too_close_to_tell": 1}, "on_each_pair's_order": {"agree": 1, "disagree": 0}, "mean_difference": -0.04, "mean_absolute_difference_as_percent_of_the_mean_size": 27.6, "mean_absolute_difference_in_changes_between_members_as_percent_of_their_mean_size": 26.1}}}, {"quantity": "the saddle's energy from the gas, in eV", "methods_and_checks": ["Plane-wave PAW DFT on slabs in VASP 6.6.1, with no zero-point terms. A learned potential proposed the structures, r²SCAN+rVV10 converged them, and any other method is a single point on those. This sort of step missed our check against measurements. Against 2 measured activation energies of water's and methanol's sticking on Si(001), with zero-point terms added, r²SCAN+rVV10 was off by 0.45 eV on average (123% of their mean size), and too low in each. On the same structures the error was 0.27 eV (74%) in HSE06-D3(BJ), 0.33 eV (92%) in rev-vdW-DF2, 0.15 eV (40%) in RPBE. An apparent activation energy of sticking is only a rough measure of the saddle's energy from the gas. No precursor was checked. These checks, and any counts of repeated searches, are from calculations in our DFT code, another code. On our DFT code's structures for 81 cases, VASP's barriers and energies differed from that code's by a mean 0.016 eV in r²SCAN+rVV10 (1.4% of their mean size), by 0.009 eV or less in HSE06-D3(BJ) and RPBE (under 1%), and by 0.031 eV in rev-vdW-DF2 (3%). In the 38 quickest of 64 cases that were repeated whole, r²SCAN+rVV10's values differed by a median 0.013 eV (1%). But three of those searches ended with another path or site, and had values up to fourfold, or 1.5 eV, apart. RPBE has no dispersion term, so can put a state that dispersion binds, as it does a large adsorbed molecule, far too high. The methods' agreement is therefore also counted without it."], "members": [{"member": "Al (monomer)", "r²SCAN+rVV10": -3.53, "HSE06-D3(BJ)": -3.6, "rev-vdW-DF2": -3.1, "RPBE": -1.95}, {"member": "B", "r²SCAN+rVV10": -2.59, "HSE06-D3(BJ)": -2.67, "rev-vdW-DF2": -2.28, "RPBE": -1.21}], "agreement": {"margin": 0.03, "all methods but RPBE": {"on_each_member's_sign": {"agree": 2, "disagree": 0}, "on_each_pair's_order": {"agree": 1, "disagree": 0}}, "all methods": {"on_each_member's_sign": {"agree": 2, "disagree": 0}, "on_each_pair's_order": {"agree": 1, "disagree": 0}}, "HSE06-D3(BJ) against r²SCAN+rVV10": {"on_each_member's_sign": {"agree": 2, "disagree": 0}, "on_each_pair's_order": {"agree": 1, "disagree": 0}, "mean_difference": -0.075, "mean_absolute_difference_as_percent_of_the_mean_size": 2.5, "mean_absolute_difference_in_changes_between_members_as_percent_of_their_mean_size": 1.1}, "rev-vdW-DF2 against r²SCAN+rVV10": {"on_each_member's_sign": {"agree": 2, "disagree": 0}, "on_each_pair's_order": {"agree": 1, "disagree": 0}, "mean_difference": 0.37, "mean_absolute_difference_as_percent_of_the_mean_size": 12.1, "mean_absolute_difference_in_changes_between_members_as_percent_of_their_mean_size": 12.8}, "RPBE against r²SCAN+rVV10": {"on_each_member's_sign": {"agree": 2, "disagree": 0}, "on_each_pair's_order": {"agree": 1, "disagree": 0}, "mean_difference": 1.48, "mean_absolute_difference_as_percent_of_the_mean_size": 48.4, "mean_absolute_difference_in_changes_between_members_as_percent_of_their_mean_size": 21.3}}}, {"quantity": "the adsorption energy, in eV", "methods_and_checks": ["Plane-wave PAW DFT on slabs in VASP 6.6.1, with no zero-point terms. A learned potential proposed the structures, r²SCAN+rVV10 converged them, and any other method is a single point on those. This sort of step missed our check against measurements. Against 2 measured activation energies of water's and methanol's sticking on Si(001), with zero-point terms added, r²SCAN+rVV10 was off by 0.45 eV on average (123% of their mean size), and too low in each. On the same structures the error was 0.27 eV (74%) in HSE06-D3(BJ), 0.33 eV (92%) in rev-vdW-DF2, 0.15 eV (40%) in RPBE. An apparent activation energy of sticking is only a rough measure of the saddle's energy from the gas. No precursor was checked. These checks, and any counts of repeated searches, are from calculations in our DFT code, another code. On our DFT code's structures for 81 cases, VASP's barriers and energies differed from that code's by a mean 0.016 eV in r²SCAN+rVV10 (1.4% of their mean size), by 0.009 eV or less in HSE06-D3(BJ) and RPBE (under 1%), and by 0.031 eV in rev-vdW-DF2 (3%). In the 38 quickest of 64 cases that were repeated whole, r²SCAN+rVV10's values differed by a median 0.013 eV (1%). But three of those searches ended with another path or site, and had values up to fourfold, or 1.5 eV, apart. RPBE has no dispersion term, so can put a state that dispersion binds, as it does a large adsorbed molecule, far too high. The methods' agreement is therefore also counted without it."], "members": [{"member": "Al (monomer)", "r²SCAN+rVV10": -3.78, "HSE06-D3(BJ)": -3.87, "rev-vdW-DF2": -3.37, "RPBE": -2.14}, {"member": "B", "r²SCAN+rVV10": -2.62, "HSE06-D3(BJ)": -2.74, "rev-vdW-DF2": -2.31, "RPBE": -1.23}], "agreement": {"margin": 0.03, "all methods but RPBE": {"on_each_member's_sign": {"agree": 2, "disagree": 0}, "on_each_pair's_order": {"agree": 1, "disagree": 0}}, "all methods": {"on_each_member's_sign": {"agree": 2, "disagree": 0}, "on_each_pair's_order": {"agree": 1, "disagree": 0}}, "HSE06-D3(BJ) against r²SCAN+rVV10": {"on_each_member's_sign": {"agree": 2, "disagree": 0}, "on_each_pair's_order": {"agree": 1, "disagree": 0}, "mean_difference": -0.105, "mean_absolute_difference_as_percent_of_the_mean_size": 3.3, "mean_absolute_difference_in_changes_between_members_as_percent_of_their_mean_size": 2.6}, "rev-vdW-DF2 against r²SCAN+rVV10": {"on_each_member's_sign": {"agree": 2, "disagree": 0}, "on_each_pair's_order": {"agree": 1, "disagree": 0}, "mean_difference": 0.36, "mean_absolute_difference_as_percent_of_the_mean_size": 11.2, "mean_absolute_difference_in_changes_between_members_as_percent_of_their_mean_size": 8.6}, "RPBE against r²SCAN+rVV10": {"on_each_member's_sign": {"agree": 2, "disagree": 0}, "on_each_pair's_order": {"agree": 1, "disagree": 0}, "mean_difference": 1.51, "mean_absolute_difference_as_percent_of_the_mean_size": 47.3, "mean_absolute_difference_in_changes_between_members_as_percent_of_their_mean_size": 21.6}}}, {"quantity": "the reaction energy, in eV", "methods_and_checks": ["Plane-wave PAW DFT on slabs in VASP 6.6.1, with no zero-point terms. A learned potential proposed the structures, r²SCAN+rVV10 converged them, and any other method is a single point on those. This sort of step missed our check against measurements. Against 2 measured activation energies of water's and methanol's sticking on Si(001), with zero-point terms added, r²SCAN+rVV10 was off by 0.45 eV on average (123% of their mean size), and too low in each. On the same structures the error was 0.27 eV (74%) in HSE06-D3(BJ), 0.33 eV (92%) in rev-vdW-DF2, 0.15 eV (40%) in RPBE. An apparent activation energy of sticking is only a rough measure of the saddle's energy from the gas. No precursor was checked. These checks, and any counts of repeated searches, are from calculations in our DFT code, another code. On our DFT code's structures for 81 cases, VASP's barriers and energies differed from that code's by a mean 0.016 eV in r²SCAN+rVV10 (1.4% of their mean size), by 0.009 eV or less in HSE06-D3(BJ) and RPBE (under 1%), and by 0.031 eV in rev-vdW-DF2 (3%). In the 38 quickest of 64 cases that were repeated whole, r²SCAN+rVV10's values differed by a median 0.013 eV (1%). But three of those searches ended with another path or site, and had values up to fourfold, or 1.5 eV, apart. RPBE has no dispersion term, so can put a state that dispersion binds, as it does a large adsorbed molecule, far too high. The methods' agreement is therefore also counted without it."], "members": [{"member": "Al (monomer)", "r²SCAN+rVV10": -3.97, "HSE06-D3(BJ)": -4.02, "rev-vdW-DF2": -3.52, "RPBE": -2.47}, {"member": "B", "r²SCAN+rVV10": -3.43, "HSE06-D3(BJ)": -3.53, "rev-vdW-DF2": -3.11, "RPBE": -2.26}], "agreement": {"margin": 0.03, "all methods but RPBE": {"on_each_member's_sign": {"agree": 2, "disagree": 0}, "on_each_pair's_order": {"agree": 1, "disagree": 0}}, "all methods": {"on_each_member's_sign": {"agree": 2, "disagree": 0}, "on_each_pair's_order": {"agree": 1, "disagree": 0}}, "HSE06-D3(BJ) against r²SCAN+rVV10": {"on_each_member's_sign": {"agree": 2, "disagree": 0}, "on_each_pair's_order": {"agree": 1, "disagree": 0}, "mean_difference": -0.075, "mean_absolute_difference_as_percent_of_the_mean_size": 2.0, "mean_absolute_difference_in_changes_between_members_as_percent_of_their_mean_size": 9.3}, "rev-vdW-DF2 against r²SCAN+rVV10": {"on_each_member's_sign": {"agree": 2, "disagree": 0}, "on_each_pair's_order": {"agree": 1, "disagree": 0}, "mean_difference": 0.385, "mean_absolute_difference_as_percent_of_the_mean_size": 10.4, "mean_absolute_difference_in_changes_between_members_as_percent_of_their_mean_size": 24.1}, "RPBE against r²SCAN+rVV10": {"on_each_member's_sign": {"agree": 2, "disagree": 0}, "on_each_pair's_order": {"agree": 1, "disagree": 0}, "mean_difference": 1.34, "mean_absolute_difference_as_percent_of_the_mean_size": 36.1, "mean_absolute_difference_in_changes_between_members_as_percent_of_their_mean_size": 61.1}}}]}